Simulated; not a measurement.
{"formula": "FeSi2", "space_group": "C2/m", "property": "relaxed structure and formation energy", "method": {"name": "r²SCAN", "program": "dft", "known_error": "On magnetic metals in our tests, it missed measured formation enthalpies by 0.08 eV per atom and volumes by 2% on average. Its competing phases and elements may have used any of our builds. Put on one zero, their energies agreed within 0.13 meV per atom in nine of ten, but about one magnetic run in fifty ended in another state."}, "notes": ["A learned potential took the relaxation's first steps, and DFT finished it. No distortion of lower symmetry was looked for, except any that an order of spins or orbitals brings, so the crystal may be unstable against one.", "The hull is built from a list of measured and predicted phases of these elements, in the same method. Most of those were relaxed by a learned potential and then loosely by DFT, which in a few left the potential's cell as it was.", "In our tests the cohesive energies of 22 transition metals missed by 0.4 eV per atom on average, and a compound carries its elements' errors in proportion.", "The states at the Fermi level are averaged over about 0.1 eV.", "A label such as Si1 counts that element's sites, in the structure's order.", "The formation energy is relative to ferromagnetic bcc Fe and diamond Si.", "r²SCAN puts the magnetic metals Cr, Fe and Co too low in energy beside many of their compounds, so one that has been made can seem unstable, most of all where that element is among its competing phases. In our tests, the formation energies of CoSb, Co₂P, Zr₂Co, HfCo₂, FeGe, FeSi and Cr₃Si lay about 0.1 to 0.2 eV per atom above measured ones, but those of Pt's alloys with Cr or Fe (CrPt₃, FePt, FePt₃ and Fe₃Pt) lay about as far below."], "caution": "Some of these results are doubtful; see the notes after them.", "values": {"formation_energy_eV_per_atom": -0.148, "energy_above_hull_meV_per_atom": 136, "cohesive_energy_eV_per_atom": 4.81, "band_gap_eV": 0.0, "states_at_fermi_level_per_eV_per_atom": 0.31, "unenhanced_sommerfeld_coefficient_mJ_per_K2_per_mol_of_atoms": 0.74, "density_g_per_cm3": 5.15, "volume_Å3_per_atom": 12.04, "magnetic_order": "ferromagnetic", "kind_of_order_is_decided_in_this_method": false, "net_moment_μB_per_formula_unit": 0.1, "dimensions_of_bonding": 3, "is_polar": false, "nearest_neighbours_Å": {"Si–Si": 2.27, "Fe–Si": 2.28}, "neighbours": {"Fe": "8 Si at 2.28 to 2.43 Å and 3 Fe (1 at 2.70 and 2 at 2.81 Å)", "Si1": "3 Si (1 at 2.27 and 2 at 2.46 Å) and 3 Fe (2 at 2.28 and 1 at 2.42 Å)", "Si2": "5 Fe (2 at 2.37, 2 at 2.39 and 1 at 2.43 Å) and 5 Si (2 at 2.57, 1 at 2.74 and 2 at 2.81 Å)"}, "lowest_mixture_of_other_formulas": [{"formula": "FeSi", "space_group": "P2_13", "share_of_atoms": 0.667, "formation_energy_eV_per_atom": -0.276, "structure_is_from": "the Materials Project"}, {"formula": "Si", "share_of_atoms": 0.333}], "energy_above_that_mixture_meV_per_atom": 36}, "measured": ["Measured on FeSi2 (β, Cmce): band gap 0.85 eV (direct).", "Measured on FeSi2 (β, Cmce): band gap 0.86 eV (77 K, indirect, optical measurements).", "Measured on FeSi2 (beta (orthorhombic), Cmce): band gap 0.81 eV (single crystal, 4 K, optical transmission).", "Measured on FeSi2 (β, Cmce): density 4.929 g/cm³.", "Measured on FeSi2 (Cmce): density 4.74 g/cm³.", "Measured on FeSi2 (Cmce): formation enthalpy -18.6 kcal/mol (298 K).", "Measured on FeSi2 (Cmce): formation enthalpy -18.6 kcal/mol, or -0.269 eV/atom (298 K).", "Measured on FeSi2 (Cmce): formation enthalpy -81.6 kJ/mol (298 K).", "Measured on FeSi2 (P4/mmm): volume 12.47 Å³/atom (diffraction).", "Measured on FeSi2 (P4/mmm): volume 12.88 Å³/atom (diffraction)."], "structure": {"cell": {"a": 8.35, "b": 2.814, "c": 7.014, "beta": 118.8}, "sites": [["Fe", "4i", 0.1512, 0, 0.1966], ["Si", "4i", 0.1491, 0, 0.5402], ["Si", "4i", 0.3957, 0, 0.1022]], "relaxed_in": "r²SCAN", "before_relaxation": {"source": "a calculated one from the Alexandria database", "space_group": "C2/m", "cell": {"a": 8.408, "b": 2.847, "c": 7.027, "beta": 118.72}, "sites": [["Fe", "4i", 0.151, 0, 0.1962], ["Si", "4i", 0.1489, 0, 0.5404], ["Si", "4i", 0.3959, 0, 0.1057]]}}, "notes_on_the_results": {"notes": ["The crystal lies 136 meV per atom above another structure of this formula, a measured one (COD 2106045) in space group Cmce. That structure has a formation energy of −0.284 eV per atom and 12.2 Å³ per atom, and is listed with 24 atoms in its primitive cell. On its own mesh of k-points, that structure's gap is 0.9 eV in r²SCAN (a full calculation, which looks between those k-points, may find it up to 1 eV narrower, or closed).", "The magnetic order is undecided, since the lowest states are too close to rank with confidence. DFT often gives a metal weak moments that the real one lacks, so this one's may not be real."]}, "run_times": {"relaxation_and_ground_state": ["The learned potential PET-OMat, first guess at the structure, which DFT may not use (6 atoms): 12 s on 4 vCPUs (AMD EPYC).", "r²SCAN single point, 12 runs (6 atoms): from 7 s (525 k-points, light settings) to 35 s (384 k-points, spin-polarised, light settings) on 4 vCPUs (Intel Xeon), summing to 4.0 min.", "r²SCAN single point, 15 runs (spin-polarised): from 5 s (12 atoms, 270 k-points, light settings) to 21 s (12 atoms, 640 k-points) on 16 vCPUs, summing to 3.2 min.", "r²SCAN relaxation, 6 runs: from 6 s (6 atoms, 525 k-points, 7 steps) to 74 s (6 atoms, 525 k-points, spin-polarised, 17 steps) on 16 vCPUs, summing to 3.6 min.", "r²SCAN single point with band energies (6 atoms, 1,200 k-points, bands at 814 k-points, spin-polarised): 22 s on 16 vCPUs (Intel Xeon).", "Together these used 2.2 vCPU-hours."]}}